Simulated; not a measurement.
{"formula": "BaTiO3", "space_group": "R3m", "property": "point defect", "of": {"defect": "interstitial H"}, "method": {"name": "r²SCAN supercell at one k-point, searched from several starting structures in PBEsol, relaxed in VASP, given its energies by single points in our DFT code, corrected for its size, and set against HSE06's band edges, with VASP's changes of energy in a larger supercell of 130 atoms", "program": "VASP 6.6.1 for the supercells' structures, with our DFT code for their energies, our DFT code for the band edges and the permittivity, and pydefect 0.10.1 for the correction", "known_error": "This sort of defect wasn't checked systematically, but donors' levels deeper than 0.1 eV were 0.4 eV from measured ones on average, and anion vacancies' 0.6 eV; formation energies were 0.5 eV off for Schottky and Frenkel pairs, nearly all in halides, and a like calculation of neutral oxygen vacancies was 0.8 eV off; those tests had no larger supercell. All those tests but the oxygen vacancies' had VASP's energies for the supercells, and not our DFT code's. The cells weren't relaxed again in our DFT code, which would usually change the energies only slightly."}, "notes": ["Charges from +1 to −1 were calculated, in a supercell of 60 atoms whose images lie 9.8 Å apart. There, at one mean-value k-point, away from Γ, VASP relaxed 13 defect structures with PBEsol, and then, with r²SCAN, the best at each charge that the defect held. A relaxation stops, often at its first step in the second functional, once it is predicted to gain under 4 meV more in the first or 8 meV in the second, and that gain is counted. One that runs out of steps may have up to 50 meV left. The size correction (after Kumagai and Oba) uses a static permittivity of 24 to 46 by axis.", "Only its likeliest places were calculated, so a lower one may have been missed. Only the nearest neighbours are listed, so longer bonds may be left out. In such a compound of Ti, HSE06's gap may be too wide as well as too narrow, and the levels' depths err with it. The edges' error also passes into the formation energies of charged states, and of those with a shallow or localised carrier.", "The remaining notes are on the crystal's structure and ground state.", "The gap in r²SCAN is typically 20 to 30% too narrow, by our tests."], "caution": "Some of these results are doubtful; see the notes after them.", "structure": {"cell": {"a": 5.68, "c": 6.994}, "sites": [["Ba", "3a", 0, 0, 0], ["Ti", "3a", 0, 0, 0.4865], ["O", "9b", 0.1635, 0.8365, 0.3496]], "relaxed_in": "r²SCAN", "starting_structure": "a measured one from the Crystallography Open Database"}, "values": {"host_band_gap_eV": 3.96, "stable_charges": [1, 0], "further_charges_may_be_stable": true, "transition_levels": [{"charges": "+1/0", "above_valence_band_eV": null, "below_conduction_band_eV": null}], "formation_energy_with_fermi_level_at_valence_band_top_eV": {"+1": -1.52, "0": null, "-1": 6.72}, "formation_energy_with_fermi_level_in_mid_gap_eV": 0.46, "growth_for_these_energies": {"favours_the_defect": "most", "chemical_potentials_from_elements_at_0_K_eV": {"H": -0.71}, "in_equilibrium_with": ["H₂ gas at 1000 K and 1 bar"]}, "unpaired_electrons": {"+1": 0, "0": 1}}, "ground_state": {"method": "r²SCAN", "program": "our DFT code", "energy_above_hull_meV_per_atom": 0, "magnetic_order": "none"}, "notes_on_the_results": {"notes": ["Aligned by the mean electrostatic potential, HSE06's valence-band top lies 0.71 eV below r²SCAN's, and its conduction-band bottom 0.42 eV above r²SCAN's, whose gap is 2.82 eV with the supercell's settings. Unless it is said below, a deep level stays put while those edges move, so its depth changes by that edge's shift.", "The formation energies and levels are from single points in our DFT code with r²SCAN, at the same k-point, on the structures that VASP relaxed: the perfect cell's and the defect's at charges of +1 and −1, and also as the trapped electron distorts it. The elements' energies are our DFT code's too, as the chemical potentials are. The structures, the spins, the orbitals that decide which states count, the changes in the larger supercell and the relaxation that follows a capture are VASP's. So are r²SCAN's own gap and band edges above.", "With r²SCAN, VASP also relaxed the states that are stable or nearly so in a larger supercell, of 130 atoms whose images lie 12.7 Å apart, and corrected them likewise. That changed their energies by 0.00 eV at +1 and +0.01 eV at 0 with the electron trapped. The results include those changes, while the structures, the relaxation that follows a capture and any other state's energy are the first cell's. Counting from the valence-band top, the first cell alone gave (+1/0) at 3.62 eV. Not all of that is settled.", "It isn't known whether the defect can turn negative.", "At a charge of +1, it has 1 O at 0.97 Å. At a charge of 0 the defect has the localised electron. 48% of its orbital is on one Ti, with 32% in all on four more Ti nearby. The first Ti's 6 bonds to O, of 1.86 to 2.13 Å, change by between −0.04 and +0.15 Å.", "At a charge of −1 it or the atoms near it can rearrange, but the best such structure that was found misses being stable by 0.66 eV where it comes nearest: it has 1 Ti at 1.64 Å, 2 O at 1.83 Å and 2 Ba at 2.41 Å.", "The following capture's numbers are only for information, and aren't settled, since the energy of one of its two charges isn't. At a charge of 0 the defect can capture a hole from the valence-band top, which frees 3.63 eV. The atoms then move, by 1.2 amu^½ Å in mass-weighted distance, and give 0.48 eV to phonons, so the emission peaks at 3.14 eV. Of that relaxation, 0.27 eV is the correction for the cell's size, mostly for the ions' polarisation beyond it. The motion and its forces are only those within the cell. By the forces that set off that motion, the phonons' mean energy is 69 meV, and so the Huang–Rhys factor is 7.0. That makes the band 0.43 eV wide at half its height in the cold, and 0.46 eV at 300 K. The two states' parabolas cross 5.1 eV up, which is the classical barrier to capture without light. Any error in HSE06's gap passes into these energies.", "At a charge of 0 the electron is loosely trapped. In our tests such ones came out up to 1.1 eV deeper than in HSE06, so that charge's energy and levels aren't settled.", "These numbers aren't settled, and are only for information. With the Fermi level at the valence-band top, the formation energy came out at 2.10 eV at a charge of 0. A localised carrier's energy is from an orbital of the distorted cell without it, and moves with its band edge from r²SCAN to HSE06. Counted from the valence-band top, the runs put the level (+1/0) at 3.63 eV.", "H₂ is taken as no richer than at 1000 K and 1 bar, and all else is at 0 K. Steam and hydrogen's other gaseous compounds are counted only as solids at 0 K, so in a crystal that hydrogen reduces easily the true formation energy is higher. With the Fermi level less than 1.52 eV above the valence-band top its energy is below zero, so it would form until it had pushed the Fermi level back."]}, "run_times": {"this_property": ["Our DFT code, r²SCAN single point, 6 runs: from 6 s (5 atoms, 128 k-points) to 82 s (61 atoms, 1 k-point, charged cell) on 4 vCPUs, summing to 4.1 min.", "Our DFT code, HSE06 single point with band energies (5 atoms, 128 k-points, bands at 2 k-points): 14 s on 16 vCPUs (AMD EPYC).", "Our DFT code, r²SCAN single point with band energies, 2 runs (5 atoms, 250 k-points): 6 s (bands at 4 k-points) and 11 s (bands at 22 k-points) on 4 vCPUs.", "Our DFT code, r²SCAN DFPT Γ-point phonons, permittivity and Born charges with their ground state (5 atoms, 128 k-points, 128-point k-mesh for the density and further k-points of its own for the field's response): 19 s on 4 vCPUs (AMD EPYC).", "pydefect, finite-size charge corrections, 23 runs: 2 to 4 s each on 4 vCPUs, summing to 62 s.", "Its runs, timed or not, include those on the perfect crystal, and any on an element, but not those behind its hull of competing phases."]}}